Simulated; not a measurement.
{"formula": "BaPd2SbP", "space_group": "I4/mmm", "property": "surface energy and work function", "of": {"face": "(0 0 1)", "terminations": ["half a plane of Ba, with Pd at 1.55 Å beneath it as cut", "half a plane of Ba, with Sb at 1.32 Å beneath it as cut"]}, "method": {"name": "r²SCAN on a slab", "program": "dft", "known_error": "In our r²SCAN tests, work functions were 0.2 eV too low on average and up to 0.7 (37 faces of 16 crystals), and five elements' mean surface energies within 21% of measurement; compounds' are untested."}, "notes": ["The surface stress is rough: in our test on one face of a metal, it went from 0.8 to 1.9 N/m with the mesh and the thickness.", "The cut leaves half of one plane on each side, and a face that ends in a whole plane can have very different values.", "The cut breaks 9.5 Ba–P (3.37 Å), 9.5 Ba–Sb (3.50 Å) and 4.8 Pd–Sb (2.87 Å) bonds per nm², for the two new faces together.", "The slab's two sides differ, so its energy and stress are their means, and any pair of numbers is in the order of the terminations.", "The slab is bare and stoichiometric. A learned potential (PET-OMat) chose its cut and starting positions, from which r²SCAN relaxed it, with its middle held. A reconstruction may have been missed, and no other thickness was tried.", "The values leave out spin–orbit coupling."], "structure": {"cell": {"a": 4.58, "c": 21.191}, "sites": [["Ba", "4e", 0, 0, 0.1334], ["Pd", "4c", 0, 0.5, 0], ["Pd", "4e", 0, 0, 0.2933], ["Sb", "4e", 0, 0, 0.4289], ["P", "4d", 0, 0.5, 0.25]], "relaxed_in": "r²SCAN", "starting_structure": "a calculated one, made by putting other elements into a structure from the Materials Project or the Crystallography Open Database and relaxing it with the learned potential PET-OMat", "slab": {"atoms": 20, "thickness_A": 10.6, "surface_cell": {"a": 6.48, "b": 6.48, "gamma": 90.0}}}, "values": {"mean_surface_energy_J_per_m2": 0.84, "work_function_eV": [1.4, 2.09], "mean_tensile_surface_stress_averaged_over_directions_N_per_m": 0.1, "outer_atoms_move_out_from_slab_middle_A": [{"Ba": -0.28}, {"Ba": -0.33}]}, "ground_state": {"method": "r²SCAN", "program": "dft", "energy_above_hull_meV_per_atom": 31, "magnetic_order": "none"}, "run_times": {"this_property": ["The learned potential PET-OMat, first guess at the structure, which DFT may not use (10 atoms): 9 s on 4 vCPUs (AMD EPYC).", "The learned potential PET-OMat, screening and relaxations of candidate slabs, 4 runs (at most 112 atoms): from 33 s (1 face) to 4.7 min (14 faces) on 16 vCPUs (AMD EPYC), summing to 7.3 min.", "r²SCAN relaxation in a fixed cell, 4 runs (cell with vacuum): from 50 s (20 atoms, 36 k-points, 5 steps) to 3.4 min (30 atoms, 32 k-points, 5 steps) on 16 vCPUs (Intel Xeon), summing to 10 min.", "r²SCAN single point, 8 runs: from 25 s (10 atoms, 900 k-points) to 2.9 min (60 atoms, 36 k-points, cell with vacuum) on 16 vCPUs, summing to 14 min.", "Together these used 8.4 vCPU-hours.", "These runs were for 4 cuts of its faces together."]}}